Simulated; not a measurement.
{"formula": "NpPtPH", "space_group": "P3m1", "property": "electric field gradients and quadrupole couplings", "method": {"name": "r²SCAN", "program": "dft", "known_error": "In our tests on 74 crystals, none a known magnet or with a U, 83 quadrupole couplings lay typically 10% from the measured ones, but small ones can be far off, and in four salts with nearly degenerate d orbitals Fe's Mössbauer splittings were mostly 1.6 to 3 times too large."}, "notes": ["The gradients are for atoms at rest. Vzz is the tensor's principal value of largest size. A coupling is the size of eQVzz/h, for the isotope's tabulated quadrupole moment Q (Stone, IAEA, INDC(NDS)-0833, 2021).", "Spin–orbit coupling is left out, which can move the gradients at and beside Np and Pt. In our tests it moved some heavy elements' by next to nothing, and Bi's in Bi₂Se₃ by over half.", "The gradients are those of the magnetic state, whose order, uneven filling of the orbitals or slight distortion can give a site a gradient or an asymmetry that the structure's symmetry forbids. Where it makes a site's atoms differ, the largest is given. An NQR line leaves out the hyperfine field of that order, which would split it.", "Our tests had no ²H.", "The remaining notes are on the crystal's structure and ground state.", "A partly filled 5f shell has several states in r²SCAN, and a calculation can end in one that is up to 0.1 eV per atom above the lowest, with another gap and another ranking of the magnetic orders. In our tests, r²SCAN's volumes for metals with moments on uranium, plutonium or americium ran from 6% too small to 15% too large.", "The ground state's moments on neptunium are the spins alone, without the orbital moments that spin–orbit coupling brings. The real moments on neptunium, and their order, may be quite different, and in many such metals they vanish.", "DFT can miss strong correlation in the 5f bands of neptunium, so the real states at the Fermi level may be quite different.", "r²SCAN can give a metal moments that are too large, or that the real one lacks, and can choose the wrong order."], "caution": "Some of these results are doubtful; see the notes after them.", "values": {"sites": {"Np": {"Vzz_1e21_V_per_m2": null}, "Pt": {"Vzz_1e21_V_per_m2": null}, "P": {"Vzz_1e21_V_per_m2": -5.41, "asymmetry": 0.0}, "H": {"Vzz_1e21_V_per_m2": 0.01}}}, "structure": {"cell": {"a": 4.22, "c": 3.955}, "sites": [["Np", "1a", 0, 0, 0], ["Pt", "1b", "1/3", "2/3", 0.4864], ["P", "1c", "2/3", "1/3", 0.5462], ["H", "1b", "1/3", "2/3", 0.0247]], "relaxed_in": "r²SCAN", "starting_structure": "a calculated one from the Alexandria database"}, "ground_state": {"method": "r²SCAN", "program": "dft", "energy_above_hull_meV_per_atom": 0, "magnetic_order": "ferromagnetic"}, "notes_on_the_results": {"notes": ["In 10²¹ V/m², Vzz comes out as +4.97 (asymmetry 0.00) at Np. That isn't given as a value, since the f shell may be partly filled, and this calculation can't be relied on for which of its orbitals are filled.", "In 10²¹ V/m², Vzz comes out as +13.4 (asymmetry 0.00) at Pt. That isn't given as a value, since it's what is left of large parts that cancel, on which our codes have disagreed.", "At P, a coarser mesh of k-points may change the gradient by up to a quarter, or by 0.04 × 10²¹ V/m² where it is small.", "At H the asymmetry comes out as 0.00, with Vzz along c (towards a neighbouring Pt), and 2H's coupling and highest NQR line as 0.0006 and 0.0004 MHz. Only Vzz is given as a value, and it shows only that the gradient is near zero, since in a metal so small a one may be mostly the k-mesh's noise.", "The remaining notes are on the crystal's structure and ground state.", "Spin–orbit coupling takes the ground state's density of states at the Fermi level from 0.29 to 0.36 per eV per atom."]}, "run_times": {"this_property": ["r²SCAN single point with electric field gradients, 2 runs (4 atoms, spin-polarised): 1.9 min (7,623 k-points) and 4.3 min (20,412 k-points) on 16 vCPUs (Intel Xeon)."]}}